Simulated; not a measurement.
{"series": "On ScF₃(100) at its sixfold site, a compound of Si hands one Cl to one Sc atom, and leaves with one of the surface's halogen atoms", "what_changes": "the ligands that stay", "about": "These values are gathered from the members' own records, and the series may have further members that aren't given here. A pair of members is compared in the methods that have both. The methods disagree on it if two put it in opposite orders, each by more than any stated margin, and it's otherwise too close to tell if one is within that margin. Signs are counted likewise. A percentage is null where the mean size is within the margin. Agreement between methods doesn't show that they're right.", "quantities": [{"quantity": "the largest rise on the whole way from the reactants to the products, any desorption included, in eV", "methods_and_checks": ["A model of a step in thermal atomic layer etching. Materials and reagents are varied systematically, so this pair needn't be a known or workable etch. A star marks what is bound to the surface. Each gas is the one written molecule, though some would condense or form dimers, as those of Al and Ga do strongly. Plane-wave PAW DFT on slabs in the DFT code, with no zero-point terms. A learned potential proposed the structures, r²SCAN+rVV10 converged them, and any other method is a single point on those. This sort missed our check against the temperatures at which chlorosilanes begin to exchange Cl for F on fluoride powders, which tests only an order. Over 14 cases, the path's highest point over the free reagent in r²SCAN+rVV10 put 16 of 22 like pairs (73%) in the measured order, where the mark was 75% and chance gives 50%. No other reagent or sort of surface was tested. Si(CH₃)₄, which doesn't react, lay above SiCl₄ on 5 of the 5 fluorides that have both values, where the mark was 5 of 6. No single step's measured barrier was found. RPBE has no dispersion term, so can put a state that dispersion binds, as it does a large adsorbed molecule, far too high. The methods' agreement is therefore also counted without it. A search with twice the effort and another seed led DFT to a highest saddle or a product over 0.1 eV lower in 8 of 28 repeated cases (by up to 1.19 eV), and to another sort of outcome in 3. On bare oxides alone, it found a lower one in 4 of 7. "], "members": [{"member": "SiCl₂(CH₃)₂", "note": "F* + SiCl₂(CH₃)₂ → Cl* + SiFCl(CH₃)₂. Si goes to a terminal F of the same Sc atom. In r²SCAN+rVV10 this path's own products lie 0.2 eV above the saddle. Only a part of the step has a saddle, so this path may rise further. In r²SCAN+rVV10 it is the leaving molecule's desorption (with any later settling of the surface), after the exchange, from the most strongly bound state that a separate search found, into which no path was calculated. Along the path alone it's 1.03 eV. Its own record lists a doubt.", "r²SCAN+rVV10": 1.18, "HSE06-D3(BJ)": 1.3, "rev-vdW-DF2": 1.08, "RPBE": 0.67, "ωB97M-V": 1.2}, {"member": "SiCl₄", "note": "F* + SiCl₄ → Cl* + SiFCl₃. Si goes to a terminal F of the same Sc atom. In r²SCAN+rVV10 it is the leaving molecule's desorption (with any later settling of the surface), after the exchange, from the most strongly bound state that a separate search found, into which no path was calculated. Along the path alone it's 0.66 eV.", "r²SCAN+rVV10": 0.82, "HSE06-D3(BJ)": 0.84, "rev-vdW-DF2": 0.66, "RPBE": 1.17, "ωB97M-V": 0.82}], "agreement": {"margin": 0.03, "all methods but RPBE": {"on_each_member's_sign": {"agree": 2, "disagree": 0}, "on_each_pair's_order": {"agree": 1, "disagree": 0}}, "all methods": {"on_each_member's_sign": {"agree": 2, "disagree": 0}, "on_each_pair's_order": {"agree": 0, "disagree": 1}}, "HSE06-D3(BJ) against r²SCAN+rVV10": {"on_each_member's_sign": {"agree": 2, "disagree": 0}, "on_each_pair's_order": {"agree": 1, "disagree": 0}, "mean_difference": 0.07, "mean_absolute_difference_as_percent_of_the_mean_size": 7.0, "mean_absolute_difference_in_changes_between_members_as_percent_of_their_mean_size": 27.8}, "rev-vdW-DF2 against r²SCAN+rVV10": {"on_each_member's_sign": {"agree": 2, "disagree": 0}, "on_each_pair's_order": {"agree": 1, "disagree": 0}, "mean_difference": -0.13, "mean_absolute_difference_as_percent_of_the_mean_size": 13.0, "mean_absolute_difference_in_changes_between_members_as_percent_of_their_mean_size": 16.7}, "ωB97M-V against r²SCAN+rVV10": {"on_each_member's_sign": {"agree": 2, "disagree": 0}, "on_each_pair's_order": {"agree": 1, "disagree": 0}, "mean_difference": 0.01, "mean_absolute_difference_as_percent_of_the_mean_size": 1.0, "mean_absolute_difference_in_changes_between_members_as_percent_of_their_mean_size": 5.6}, "RPBE against r²SCAN+rVV10": {"on_each_member's_sign": {"agree": 2, "disagree": 0}, "on_each_pair's_order": {"agree": 0, "disagree": 1}, "mean_difference": -0.08, "mean_absolute_difference_as_percent_of_the_mean_size": 43.0, "mean_absolute_difference_in_changes_between_members_as_percent_of_their_mean_size": 238.9}}}, {"quantity": "the adsorption energy, in eV", "methods_and_checks": ["A model of a step in thermal atomic layer etching. Materials and reagents are varied systematically, so this pair needn't be a known or workable etch. A star marks what is bound to the surface. Each gas is the one written molecule, though some would condense or form dimers, as those of Al and Ga do strongly. Plane-wave PAW DFT on slabs in the DFT code, with no zero-point terms. A learned potential proposed the structures, r²SCAN+rVV10 converged them, and any other method is a single point on those. This sort missed our check against the temperatures at which chlorosilanes begin to exchange Cl for F on fluoride powders, which tests only an order. Over 14 cases, the path's highest point over the free reagent in r²SCAN+rVV10 put 16 of 22 like pairs (73%) in the measured order, where the mark was 75% and chance gives 50%. No other reagent or sort of surface was tested. Si(CH₃)₄, which doesn't react, lay above SiCl₄ on 5 of the 5 fluorides that have both values, where the mark was 5 of 6. No single step's measured barrier was found. RPBE has no dispersion term, so can put a state that dispersion binds, as it does a large adsorbed molecule, far too high. The methods' agreement is therefore also counted without it. A search with twice the effort and another seed led DFT to a highest saddle or a product over 0.1 eV lower in 8 of 28 repeated cases (by up to 1.19 eV), and to another sort of outcome in 3. On bare oxides alone, it found a lower one in 4 of 7. "], "members": [{"member": "SiCl₂(CH₃)₂", "note": "F* + SiCl₂(CH₃)₂ → Cl* + SiFCl(CH₃)₂. Its own record lists a doubt.", "r²SCAN+rVV10": -0.98, "HSE06-D3(BJ)": -0.98, "rev-vdW-DF2": -0.8, "RPBE": 0.06, "ωB97M-V": -0.98}, {"member": "SiCl₄", "note": "F* + SiCl₄ → Cl* + SiFCl₃.", "r²SCAN+rVV10": -0.67, "HSE06-D3(BJ)": -0.68, "rev-vdW-DF2": -0.51, "RPBE": 0.25, "ωB97M-V": -0.67}], "agreement": {"margin": 0.03, "all methods but RPBE": {"on_each_member's_sign": {"agree": 2, "disagree": 0}, "on_each_pair's_order": {"agree": 1, "disagree": 0}}, "all methods": {"on_each_member's_sign": {"agree": 0, "disagree": 2}, "on_each_pair's_order": {"agree": 1, "disagree": 0}}, "HSE06-D3(BJ) against r²SCAN+rVV10": {"on_each_member's_sign": {"agree": 2, "disagree": 0}, "on_each_pair's_order": {"agree": 1, "disagree": 0}, "mean_difference": -0.005, "mean_absolute_difference_as_percent_of_the_mean_size": 0.6, "mean_absolute_difference_in_changes_between_members_as_percent_of_their_mean_size": 3.2}, "rev-vdW-DF2 against r²SCAN+rVV10": {"on_each_member's_sign": {"agree": 2, "disagree": 0}, "on_each_pair's_order": {"agree": 1, "disagree": 0}, "mean_difference": 0.17, "mean_absolute_difference_as_percent_of_the_mean_size": 20.6, "mean_absolute_difference_in_changes_between_members_as_percent_of_their_mean_size": 6.5}, "ωB97M-V against r²SCAN+rVV10": {"on_each_member's_sign": {"agree": 2, "disagree": 0}, "on_each_pair's_order": {"agree": 1, "disagree": 0}, "mean_difference": 0.0, "mean_absolute_difference_as_percent_of_the_mean_size": 0.0, "mean_absolute_difference_in_changes_between_members_as_percent_of_their_mean_size": 0.0}, "RPBE against r²SCAN+rVV10": {"on_each_member's_sign": {"agree": 0, "disagree": 2}, "on_each_pair's_order": {"agree": 1, "disagree": 0}, "mean_difference": 0.98, "mean_absolute_difference_as_percent_of_the_mean_size": 118.8, "mean_absolute_difference_in_changes_between_members_as_percent_of_their_mean_size": 38.7}}}, {"quantity": "the reaction energy, in eV", "methods_and_checks": ["A model of a step in thermal atomic layer etching. Materials and reagents are varied systematically, so this pair needn't be a known or workable etch. A star marks what is bound to the surface. Each gas is the one written molecule, though some would condense or form dimers, as those of Al and Ga do strongly. Plane-wave PAW DFT on slabs in the DFT code, with no zero-point terms. A learned potential proposed the structures, r²SCAN+rVV10 converged them, and any other method is a single point on those. This sort missed our check against the temperatures at which chlorosilanes begin to exchange Cl for F on fluoride powders, which tests only an order. Over 14 cases, the path's highest point over the free reagent in r²SCAN+rVV10 put 16 of 22 like pairs (73%) in the measured order, where the mark was 75% and chance gives 50%. No other reagent or sort of surface was tested. Si(CH₃)₄, which doesn't react, lay above SiCl₄ on 5 of the 5 fluorides that have both values, where the mark was 5 of 6. No single step's measured barrier was found. RPBE has no dispersion term, so can put a state that dispersion binds, as it does a large adsorbed molecule, far too high. The methods' agreement is therefore also counted without it. A search with twice the effort and another seed led DFT to a highest saddle or a product over 0.1 eV lower in 8 of 28 repeated cases (by up to 1.19 eV), and to another sort of outcome in 3. On bare oxides alone, it found a lower one in 4 of 7. "], "members": [{"member": "SiCl₂(CH₃)₂", "note": "F* + SiCl₂(CH₃)₂ → Cl* + SiFCl(CH₃)₂. The surface after is in the lowest form that was found with the ligand on that atom, and not the path's own. Its own record lists a doubt.", "r²SCAN+rVV10": -0.43, "rev-vdW-DF2": -0.3, "RPBE": -0.09, "HSE06-D3(BJ)": -0.33, "ωB97M-V": -0.47}, {"member": "SiCl₄", "note": "F* + SiCl₄ → Cl* + SiFCl₃.", "r²SCAN+rVV10": -0.5, "HSE06-D3(BJ)": -0.39, "rev-vdW-DF2": -0.35, "RPBE": -0.14, "ωB97M-V": -0.54}], "agreement": {"margin": 0.03, "all methods but RPBE": {"on_each_member's_sign": {"agree": 2, "disagree": 0}, "on_each_pair's_order": {"agree": 1, "disagree": 0}}, "all methods": {"on_each_member's_sign": {"agree": 2, "disagree": 0}, "on_each_pair's_order": {"agree": 1, "disagree": 0}}, "rev-vdW-DF2 against r²SCAN+rVV10": {"on_each_member's_sign": {"agree": 2, "disagree": 0}, "on_each_pair's_order": {"agree": 1, "disagree": 0}, "mean_difference": 0.14, "mean_absolute_difference_as_percent_of_the_mean_size": 30.1, "mean_absolute_difference_in_changes_between_members_as_percent_of_their_mean_size": 28.6}, "HSE06-D3(BJ) against r²SCAN+rVV10": {"on_each_member's_sign": {"agree": 2, "disagree": 0}, "on_each_pair's_order": {"agree": 1, "disagree": 0}, "mean_difference": 0.105, "mean_absolute_difference_as_percent_of_the_mean_size": 22.6, "mean_absolute_difference_in_changes_between_members_as_percent_of_their_mean_size": 14.3}, "ωB97M-V against r²SCAN+rVV10": {"on_each_member's_sign": {"agree": 2, "disagree": 0}, "on_each_pair's_order": {"agree": 1, "disagree": 0}, "mean_difference": -0.04, "mean_absolute_difference_as_percent_of_the_mean_size": 8.6, "mean_absolute_difference_in_changes_between_members_as_percent_of_their_mean_size": 0.0}, "RPBE against r²SCAN+rVV10": {"on_each_member's_sign": {"agree": 2, "disagree": 0}, "on_each_pair's_order": {"agree": 1, "disagree": 0}, "mean_difference": 0.35, "mean_absolute_difference_as_percent_of_the_mean_size": 75.3, "mean_absolute_difference_in_changes_between_members_as_percent_of_their_mean_size": 28.6}}}]}